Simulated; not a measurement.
{"property": "capture of carriers at a defect's level", "host": "wurtzite AlN", "formula": "AlN", "space_group": "P6_3mc", "defect": "S on a site of N next to Si on a site of Al", "symbol": "S_N–Si_Al", "level": "(+2/+1)", "series": ["Capture at the levels of S_N–Si_Al in wurtzite AlN", "Capture at the (+2/+1) level of S_N in wurtzite AlN, alone and with a neighbouring defect", "Capture at the (+2/+1) level of Si_Al in wurtzite AlN, alone and with a neighbouring defect"], "method": "Every value is calculated by DFT, and not measured, in our plane-wave PAW DFT code. Each is under its method's name: the screened hybrid HSE06; DD-r²SCAN, which is r²SCAN with a share of 1/ε∞ = 0.236 of unscreened exact exchange; the middle-range hybrid HISS; or plain r²SCAN, whose gap is too narrow. The cell has 160 sites, on r²SCAN's lattice, with one mean-value k-point and smooth cutoffs centred on 480 eV (HSE06 and HISS) and 510 eV (DD-r²SCAN and r²SCAN). Each charge's start came from a search of many sites, shapes and spins in r²SCAN and HSE06, on an earlier build. HSE06 relaxed those starts. To find two states that a downhill path joins, one charge's structure is then given the other charge and relaxed. Each method relaxed both states at those spins, and followed each along the line through the minima, with closed shells kept unpolarised. Lower electronic states were searched for at both minima's structures, and not at the other points. The points take a looser SCF tolerance than the default, which moved a test's energy by under 0.2 meV. Where the carrier leaves its orbital on the defect, the difference of the two curves is extended as a straight line. Levels have Kumagai and Oba's correction (Phys. Rev. B 89, 195205), and count from that method's own band edges. The ions beyond the cell are added, as a second vibration that a point charge displaces, to the relaxation energies, Huang–Rhys factors, light, barriers and cross-sections. Cross-sections follow Alkauskas, Yan and Van de Walle (Phys. Rev. B 90, 075202), on each method's anharmonic curves. All take HSE06's electron–phonon coupling with the bands within 26 meV of the edge, uncorrected for the cell's charge, and a point charge's Sommerfeld factor at HSE06's harmonic mean mass. That analysis is by our own code. There is no spin–orbit coupling, dispersion term, vibrational entropy or narrowing of the gap by vibrations.", "lab_check": {"result": "This kind missed most of the marks that were set before it was compared with measurements. Only its levels passed. The figures are HSE06's, mostly for Si, Ge and GaN, and no gate oxide or silicon nitride was checked.", "levels": "Passed in HSE06 and DD-r²SCAN, and missed in the other two. 55 of 57 were found, and missed by 0.13 eV on average (10% of the gap), and by up to 0.67. DD-r²SCAN's missed by 0.13, HISS's by 0.18 and r²SCAN's by 0.28. Differences within a host missed by 0.14 eV, which is 90% of their mean size, though those over 0.2 eV had the right sign in 93% of pairs. The only three in oxides (Ga₂O₃ and ZnO) were all about 0.4 eV too shallow (34 to 71% of their depth). HSE06's gaps of GaN and AlN are 8% too narrow, and the other hybrids' 5 to 16% too wide. Oxides' gaps may be further off.", "relaxation_energies": "Missed. 20 were too large by 0.17 eV on average (53% of the measured mean), as an offset and not a factor, and the other hybrids' were larger still. In GaN about 0.07 eV of that comes from how the measured ones are defined. Changes within a host were good to 28%, and those over 0.1 eV had the right sign in 96% of pairs. Ten phonon energies were 37% too low, largely as they leave out the ions beyond the cell.", "light": "Missed. All 16 energies were too low, by 0.45 eV on average (17%; DD-r²SCAN's missed by 12% and HISS's by 11%) and by up to 1.3 in ZnO, though changes over 0.2 eV within a host all had the right sign. Ten widths in GaN were within 11% on average, but their order was unreliable.", "cross_sections": "Missed badly. 30 of 44 got a value. The 16 that release under three times their relaxation energy were off by a median factor of 10, and by up to 10⁵. The other 14 were off by a median factor of about 6,000, and by up to 10¹⁰ or more, nearly all too low, as were all 7 at attractive centres.", "barriers": "Missed. The cross-sections' own had a value for only 11, which missed by 0.02 eV on average, or as much as their size. Of the 16 classical barriers on the curves, 8 were under 0.1 eV, and the rest were 0.12 to 2.3 eV. So a high barrier or a small cross-section here doesn't show that the real capture is slow."}, "known_error": "A random sample, of 69 levels of 25 defects, was repeated in HSE06 in a cell about twice as large, at one k-point. In gaps over 2 eV the levels moved by 0.3% of the gap on average, the relaxation energies by 1.5% of their mean and the barriers by 5% of theirs. In narrower gaps those were 1.3%, 7% and 27%, the last mostly in a few cases. Cross-sections typically moved under twofold, but at worst by over 10⁵ (in Ge). By the later, fuller set of those repeats, about one in nine distances between the minima, and one in seven Huang–Rhys factors, moved by 10% or more. Searching 26 crossings in all coordinates changed their barriers by about 20% of their mean, and lowered 5 by over 0.1 eV. In a small cell, VASP's HSE06 repeated 172 sums of the two relaxation energies to 0.3% of their mean in the wider gaps, and to 0.5% in the narrower. In one more it ended in another electronic state, and was 55% higher. A barrier that rests on an extended curve is rough. Searching 61 defects again, with three times the random moves, found a lower state at 7 of their 183 stable charges (4%).", "definitions": "Q is the mass-weighted distance along the straight line from the higher charge's minimum (x = 0) to the lower's (x = 1). A charge's relaxation energy is its energy at the other's structure above its own minimum. Its phonon energy is from the cell's curvature along Q about that minimum, and its Huang–Rhys factor counts the phonons in its relaxation. A barrier on the curves is the least classical energy at which the two states meet, with the carrier at its band's edge. Tunnelling or a crossing off the line can make a real activation energy far lower, and a repulsive centre's field adds to it. Marcus's is (released − λ)²/4λ, for the mean relaxation energy λ, where the two are within twofold. A capture is inverted if it releases more than the final charge's relaxation energy. Light's energies are vertical ones, between the level and that band's edge. They're given where they lie in the gap and both charges keep the carrier on the defect, and don't show that it glows. A width is at half height, for a Gaussian. It takes one vibration along the line for all those in the cell, and so is narrower than they would give wherever soft and stiff ones both take part. A cross-section is for direct capture by many phonons alone, into one final structure, and is the coefficient over √(3kT/m), with the density-of-states mass. It leaves out capture through excited or hydrogen-like states, other vibrations, Auger capture and light, so a real one can be far larger. The carrier is taken to be in its band, though many oxides trap holes by themselves. A host's atom between the sites, with an empty site beside it, has sometimes just swung aside by about 1 Å, with its bonds whole. A small v is a vacancy.", "notes_with_values_in_HSE06_unless_they_name_another_method": ["Some of these results are doubtful; see the notes after them."], "band_gap_eV": {"HSE06": 5.59, "DD-r²SCAN": 6.65, "HISS": 6.62, "r²SCAN": 4.91}, "level_above_valence_band_eV": {"HSE06": 4.19, "DD-r²SCAN": 4.66, "HISS": 4.76, "r²SCAN": 3.54}, "distance_between_the_minima_u½Å": {"HSE06": 2.11, "DD-r²SCAN": 2.09, "HISS": 2.08, "r²SCAN": 2.11}, "longest_move_of_an_atom_Å": {"HSE06": 0.3, "DD-r²SCAN": 0.3, "HISS": 0.3, "r²SCAN": 0.3}, "part_of_each_relaxation_energy_from_ions_beyond_the_cell_eV": 0.2, "states": [{"charge": 2, "net_spin_μB": 0, "structure_in_HSE06": "One S lies on a 4-fold site of N, with 1 Si at 2.13 Å and 3 Al at 2.24 to 2.30 Å. One Si lies on a 4-fold site of Al, with 3 N at 1.73 to 1.74 Å and 1 S at 2.13 Å. Those two atoms are 2.13 Å apart.", "relaxation_energy_eV": {"HSE06": 1.64, "DD-r²SCAN": 1.74, "HISS": 1.78, "r²SCAN": 1.63}, "phonon_energy_meV": {"HSE06": 53, "DD-r²SCAN": 55, "HISS": 56, "r²SCAN": 53}, "Huang_Rhys_factor": {"HSE06": 29.0, "DD-r²SCAN": 30.0, "HISS": 30.0, "r²SCAN": 29.0}}, {"charge": 1, "net_spin_μB": 1, "structure_in_HSE06": "One S lies on a 4-fold site of N, with 3 Al at 2.23 to 2.27 Å and 1 Si at 2.30 Å. One Si lies 0.56 Å from a 4-fold site of Al, with 3 N at 1.77 to 1.78 Å and 1 S at 2.30 Å. Those two atoms are 2.30 Å apart.", "relaxation_is_a_rough_one_from_an_extended_curve_in": "r²SCAN", "relaxation_energy_eV": {"HSE06": 1.33, "DD-r²SCAN": 1.53, "HISS": 1.52, "r²SCAN": 1.43}, "phonon_energy_meV": {"HSE06": 54, "DD-r²SCAN": 57, "HISS": 58, "r²SCAN": 54}, "Huang_Rhys_factor": {"HSE06": 23.0, "DD-r²SCAN": 25.0, "HISS": 25.0, "r²SCAN": 24.0}}], "electron_capture": {"reaction": "S_N–Si_Al(+2) + e⁻ → S_N–Si_Al(+1)", "centre": "attractive", "energy_released_eV": {"HSE06": 1.41, "DD-r²SCAN": 1.98, "HISS": 1.86, "r²SCAN": 1.36}, "barrier_rests_on_an_extended_curve_in": "HSE06, DD-r²SCAN, HISS and r²SCAN", "barrier_on_the_curves_eV": {"HSE06": 0.0, "DD-r²SCAN": 0.07, "HISS": 0.01, "r²SCAN": 0.0}, "Marcus's_barrier_eV": {"HSE06": 0.0, "DD-r²SCAN": 0.02, "HISS": 0.01, "r²SCAN": 0.0}, "emitted_light_eV": {"HSE06": 0.08, "DD-r²SCAN": 0.46, "HISS": 0.34}, "absorbed_light_that_frees_the_carrier_eV": {"HSE06": 3.05, "DD-r²SCAN": 3.73, "HISS": 3.64, "r²SCAN": 2.99}, "doubts_on_the_cross_section": "A value over 1.4e-13 cm² passes what s-wave scattering allows at 300 K, so it only shows that the capture is very fast.", "direct_multiphonon_cross_section_at_300_K_cm²": {"HSE06": 1.6e-12, "DD-r²SCAN": 4.9e-13, "HISS": 1.2e-12, "r²SCAN": 1.5e-12}, "its_range_among_the_hybrids_in_decades": 0.5, "in_HSE06": {"coupling_eV_per_u½Å": 0.13, "coupling_taken_at": "S_N–Si_Al(+1)", "Sommerfeld_factor_at_300_K": 22.0, "coefficient_at_300_K_cm³_per_s": 3.3e-05, "cross_section_cm²": {"150 K": 3.4e-12, "450 K": 9.4e-13}, "its_activation_energy_near_300_K_eV": -0.03}}, "hole_capture": {"reaction": "S_N–Si_Al(+1) + h⁺ → S_N–Si_Al(+2)", "centre": "repulsive", "energy_released_eV": {"HSE06": 4.19, "DD-r²SCAN": 4.66, "HISS": 4.76, "r²SCAN": 3.54}, "Marcus's_barrier_eV": {"HSE06": 1.23, "DD-r²SCAN": 1.4, "HISS": 1.46, "r²SCAN": 0.66}, "emitted_light_eV": {"HSE06": 2.55, "DD-r²SCAN": 2.92, "HISS": 2.98, "r²SCAN": 1.92}, "its_width_at_0_K_eV": {"HSE06": 0.71, "DD-r²SCAN": 0.74, "HISS": 0.76, "r²SCAN": 0.7}, "absorbed_light_that_frees_the_carrier_eV": {"HSE06": 5.52, "DD-r²SCAN": 6.19, "HISS": 6.27}, "direct_multiphonon_cross_section_at_300_K_cm²": {"HSE06": "under 1e-24", "DD-r²SCAN": "under 1e-24", "HISS": "under 1e-24", "r²SCAN": "under 1e-24"}, "in_HSE06": {"coupling_eV_per_u½Å": 0.019, "coupling_taken_at": "S_N–Si_Al(+1)", "Sommerfeld_factor_at_300_K": 0.0011}}, "agreement_between_methods": {"the_level_lies": {"in the gap's upper half": "HSE06, DD-r²SCAN, HISS and r²SCAN"}, "the_lower_barrier_on_the_curves_is": {"the electron's": "HSE06, DD-r²SCAN, HISS and r²SCAN"}, "the_electron's_capture_is": {"inverted": "HSE06, DD-r²SCAN and HISS", "not inverted": "r²SCAN"}, "the_hole's_capture_is": {"inverted": "HSE06, DD-r²SCAN, HISS and r²SCAN"}, "range_of_λ_among_the_hybrids_as_percent_of_its_mean": 10}, "atoms_in_HSE06": {"orbital_that_takes_the_carrier": "By Löwdin's projections at x = 0.5 and one k-point, which can make like atoms differ, it has 33% on Si1 (mostly p), 7% on Al4 (mostly p), 7% on N1 (mostly p), 7% on Al5 (mostly p) and 7% on N2 (mostly p), and 4% on the half of the atoms that is furthest from the defect.", "bonds_and_near_distances_that_change_most_Å_from_+2_to_+1": ["S1–Si1 2.133 → 2.304", "Al9–N1 1.965 → 1.908", "Al8–N2 1.965 → 1.909", "Al7–N1 1.975 → 1.919", "Al6–N2 1.973 → 1.920", "Al4–N5 1.857 → 1.902"], "columns": "atom | place at x = 0, in Å from the defect's middle | move to x = 1, in Å | moments at x = 0 and 1, in μB | Bader charges likewise", "nearest_atoms": ["S1 | -0.86 -0.50 -0.37 | 0.09 0.06 0.07 | 0.00 0.01 | -1.68 -1.67", "Si1 | 0.86 0.50 0.37 | 0.25 0.14 0.08 | 0.00 0.32 | 3.08 2.44", "N1 | 2.17 -0.45 -0.28 | 0.02 -0.08 -0.06 | 0.00 0.08 | -2.45 -2.47", "N2 | 0.70 2.10 -0.27 | -0.06 0.05 -0.06 | 0.00 0.08 | -2.45 -2.47", "N3 | 0.69 0.40 2.10 | -0.02 -0.01 0.06 | 0.00 0.05 | -2.45 -2.46", "Al1 | -2.71 0.52 0.39 | 0.04 -0.02 -0.02 | 0.00 0.00 | 2.46 2.46", "Al2 | -0.90 -2.61 0.38 | 0.00 0.05 -0.02 | 0.00 0.00 | 2.46 2.46", "Al3 | -0.91 -0.53 -2.67 | 0.01 0.01 0.10 | 0.00 0.00 | 2.48 2.47", "Al4 | 3.81 0.40 0.29 | -0.07 0.03 0.02 | 0.00 0.09 | 2.48 2.48", "Al5 | 2.26 3.10 0.29 | -0.01 -0.07 0.02 | 0.00 0.08 | 2.48 2.48", "Al6 | 0.66 2.16 -2.25 | -0.01 0.00 -0.01 | 0.00 0.01 | 2.49 2.49", "Al7 | 2.20 -0.51 -2.25 | 0.00 -0.02 -0.01 | 0.00 0.01 | 2.49 2.49", "Al8 | -0.92 3.06 0.30 | -0.01 -0.01 -0.01 | 0.00 0.01 | 2.48 2.49", "Al9 | 2.19 -2.33 0.29 | -0.01 -0.01 -0.01 | 0.00 0.01 | 2.48 2.49", "N4 | 3.77 2.17 -0.31 | 0.04 0.02 -0.04 | 0.00 0.05 | -2.48 -2.50", "N5 | 5.29 -0.53 -0.32 | -0.02 0.02 0.01 | 0.00 0.00 | -2.48 -2.48"]}, "curves_in_HSE06": {"columns": "x | Q in u½Å | the cell's energy in eV above its own minimum, of S_N–Si_Al(+2) | of S_N–Si_Al(+1). Brackets mark a point that the curve leaves out, as one charge's electrons are changing their state there or before it, and a dash one that wasn't obtained.", "points": ["-1.29 | -2.73 | 2.606 | –", "-0.96 | -2.02 | 1.405 | –", "-0.63 | -1.33 | 0.604 | –", "-0.31 | -0.65 | 0.143 | (1.482)", "0.00 | 0.00 | 0.000 | (1.128)", "0.25 | 0.53 | 0.092 | 0.731", "0.50 | 1.06 | 0.367 | 0.355", "0.75 | 1.58 | 0.819 | 0.094", "1.00 | 2.11 | 1.443 | 0.000", "1.31 | 2.76 | 2.442 | 0.156", "1.60 | 3.38 | 3.610 | 0.609", "1.90 | 4.02 | 5.034 | 1.405", "2.22 | 4.68 | 6.752 | 2.602"]}, "host_crystal": {"primitive_cell_Å": ["3.1071 0.0000 0.0000", "-1.5536 2.6908 0.0000", "0.0000 0.0000 4.9789"], "supercell_matrix": [[-4, 0, 0], [1, -2, 2], [2, 5, 0]], "nearest_image_Å": 12.4, "means_over_directions_in_r²SCAN": {"optical_permittivity": 4.24, "static_permittivity": 8.23, "mean_longitudinal_optical_phonon_meV": 113}, "masses_of_one_band_and_valley_in_HSE06": {"electron": {"density_of_states": 0.3, "harmonic_mean": 0.3}, "hole": {"density_of_states": 1.6, "harmonic_mean": 0.64}}}, "notes_on_the_results": {"notes_with_values_in_HSE06_unless_they_name_another_method": ["In the search for starts this pair at +2 lay above its separated parts at every Fermi level, so there it isn't bound, and would last only while they can't move.", "In HSE06 and HISS the carrier changes its orbital on the defect between the minima. The curves keep to one orbital, so barriers beyond that change are less sure."]}, "run_times": ["HSE06 relaxation and search for lower electronic states in our DFT code, 3 runs (160 atoms): 16 to 17 s each on one H100.", "HSE06 in our DFT code: both charges' relaxations, the points of both curves, and the searches for lower electronic states (160 atoms): 102 s on one H100.", "HSE06 relaxation of the perfect supercell, and band edges in the primitive cell, in our DFT code (160 atoms): 16 s on one H200.", "HSE06 electron–phonon couplings with the band edges in our DFT code (160 atoms): 82 s on one H100.", "DD-r²SCAN in our DFT code: both charges' relaxations, the points of both curves, and the searches for lower electronic states (160 atoms): 131 s on one H100.", "DD-r²SCAN relaxation of the perfect supercell, and band edges in the primitive cell, in our DFT code (160 atoms): 17 s on one H200.", "HISS in our DFT code: both charges' relaxations, the points of both curves, and the searches for lower electronic states (160 atoms): 159 s on one H100.", "HISS relaxation of the perfect supercell, and band edges in the primitive cell, in our DFT code (160 atoms): 34 s on one H200.", "r²SCAN in our DFT code: both charges' relaxations, the points of both curves, and the searches for lower electronic states (160 atoms): 473 s on 32 vCPUs (AMD EPYC 9755).", "r²SCAN relaxation of the perfect supercell, and band edges in the primitive cell, in our DFT code (160 atoms): 12 s on one H200."]}